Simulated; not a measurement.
{"formula": "Sc2ZrPd5", "space_group": "Pbam", "property": "electric field gradients and quadrupole couplings", "method": {"name": "r²SCAN", "program": "our DFT code", "known_error": "In our tests on 74 crystals, 83 quadrupole couplings of various elements lay typically 10% from the measured ones, and within 25% four times in five, though small ones can be far off."}, "notes": ["The gradients are for atoms at rest. Vzz is the tensor's principal value of largest size. A coupling is the size of eQVzz/h, for the isotope's tabulated quadrupole moment Q (Stone, IAEA, INDC(NDS)-0833, 2021). A site's number counts its element's sites in the structure's order."], "caution": "Some of these results are doubtful; see the notes after them.", "values": {"sites": {"Sc": {"Vzz_1e21_V_per_m2": -1.12, "asymmetry": 0.95, "Vzz_axis": "along c", "isotope": "45Sc", "quadrupole_coupling_size_MHz": 5.95, "highest_NQR_line_MHz": 1.15}, "Zr": {"Vzz_1e21_V_per_m2": -7.21, "asymmetry": 0.57, "isotope": "91Zr", "quadrupole_coupling_size_MHz": 30.7, "highest_NQR_line_MHz": 8.72}, "Pd1": {"Vzz_1e21_V_per_m2": -7.16, "asymmetry": 0.89, "isotope": "105Pd", "quadrupole_coupling_size_MHz": 114, "highest_NQR_line_MHz": 30.8}, "Pd2": {"Vzz_1e21_V_per_m2": 9.56, "asymmetry": 0.2, "isotope": "105Pd", "quadrupole_coupling_size_MHz": 153, "highest_NQR_line_MHz": 45.4}, "Pd3": {"Vzz_1e21_V_per_m2": -6.61, "asymmetry": 0.36, "isotope": "105Pd", "quadrupole_coupling_size_MHz": 106, "highest_NQR_line_MHz": 30.9}}}, "structure": {"cell": {"a": 5.622, "b": 10.374, "c": 4.706}, "sites": [["Sc", "4g", 0.142, 0.3527, 0], ["Zr", "2b", 0, 0, 0.5], ["Pd", "2d", 0, 0.5, 0.5], ["Pd", "4g", 0.1708, 0.0971, 0], ["Pd", "4h", 0.1854, 0.7498, 0.5]], "relaxed_in": "r²SCAN", "starting_structure": "a calculated one from the Alexandria database"}, "ground_state": {"method": "r²SCAN", "program": "our DFT code", "energy_above_hull_meV_per_atom": 48, "magnetic_order": "none"}, "notes_on_the_results": {"notes": ["The gradient at Pd1, Pd2 and Pd3 is what is left of large parts that cancel. In our repeats of gradients over 0.3 × 10²¹ V/m² that passed our other checks, our DFT code's and VASP's sizes differed by over a quarter at 3 of 36 sites of Pd and 12 of 55 of Pt.", "At Zr, Pd1, Pd2 and Pd3, a coarser mesh of k-points may change the gradient by up to a quarter, or by 0.04 × 10²¹ V/m² where it is small.", "Where the asymmetry is near 1, Vzz's sign and axis say little."]}, "run_times": {"this_property": ["Our DFT code, r²SCAN single point with electric field gradients, 2 runs (16 atoms): 24 s (336 k-points) and 55 s (720 k-points) on 16 vCPUs (Intel Xeon)."]}}